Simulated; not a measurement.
{"case": "C in place of Ge at the interface of GaAs on Ge(001)", "method": "The results below are calculated by density functional theory, and not measured. Each follows the name of its functional. The learned potential PET-MAD relaxed 133 starting structures. From its lowest, r²SCAN in our DFT code (PAW, 500 eV, Gaussian smearing of 0.1 eV) relaxed 5 to 0.02 eV/Å on a shifted 3×3 k-mesh, and gave the listed sites' values on 5×5. The cell keeps the clean superlattice's size. HSE06, also in our DFT code, ran on the whole cell at r²SCAN's structures. Its value is its difference from r²SCAN on 2×2, added to r²SCAN's. Taking that on 2×2 with another shift instead moves the energies and shifts that are given by up to 0.01 eV. Band edges are the bulk crystal's in the same functional, placed in the cell by the potential at its atoms. For the lower density, only each region's lowest site, and any undistorted rival of a distorted one, were relaxed again by r²SCAN in a wider cell, with spin where they had it and values on 3×3. The meshes leave a change of under about 0.03 eV between the densities unresolved. A site has spin only where a moment is given. Nothing has spin–orbit coupling.", "check_against_measurements": "Eight partition energies, of B, P and As between Si or Ge and SiGe and of Be and Zn at junctions on GaAs and InP, were compared with values worked out from measured concentrations, after scaling to the measured alloy where that differed. r²SCAN had the preferred side right in all eight and missed them by 0.05 eV (root mean square), and HSE06 by 0.07 eV, against 0.12 eV for guessing no preference. Arsenic was tested only against Ge, and the values on Si are means over two ordered alloys, of which that with 25% Ge gave P no preference. No measurement tested the segregation energies to the interface itself, the shifts, the offsets, any interstitial, any other dopant or host, or any other sort of junction.", "numerical_checks": "In 13 cases at such junctions, r²SCAN single points in VASP came within 0.02 eV of our DFT code's for one segregation energy each and any shift, and a finer k-mesh moved those by up to 0.02 eV. A longer search found no lower site for that energy. In eight more, with Li, Na, Cu, Br, Tl, Pb, Sc and Cd, r²SCAN in VASP came within 0.03 eV.", "limits": "This is one ordered interface at 0 K, with one dopant atom in each cell. It has no steps, dislocations, vacancies, clusters or second phases, which can dominate a real sample, and nothing tests whether so much of the dopant would dissolve.", "interface": "Calculated figures here are r²SCAN's, unless another method is named. The cell is a coherent (001) superlattice of 28 Å of Ge and 28 Å of GaAs, in the diamond and zinc-blende structures, at r²SCAN's lattice constant of Ge (a = 5.676 Å). The GaAs is stretched by 0.2% in the plane. Each interface has one plane of Ge and Ga in a chequered pattern, between a plane of Ge and one of As, which keeps it neutral. In r²SCAN the clean cell has a gap of only 0.23 eV on a k-mesh through Γ, so a small shift of the bands can move charge between the layers. The atoms and the period were relaxed in r²SCAN from the ideal lattice's sites. No other arrangement was tried, and there are no dislocations.", "definitions": "The segregation energy is that of the cell with C on the lowest site found at the interface, less that with it on the lowest found in one side's interior, both in place of Ge. It is negative where the dopant prefers the interface, which reaches from about 3.5 Å under the boundary to 3.6 Å over it. The boundary is the height at which Ge, below, meets GaAs. The energies in sites count from that lowest site at the interface. Every cell is neutral and has one dopant, so in an interior too the dopants form a sheet. Its carriers can pass to the other side, 1 to 2 nm away, so that reference isn't a bulk crystal's at a set Fermi level. The shift is the rise that the dopant gives to the bands of GaAs against those of Ge, from the electrostatic potential at each side's deep atoms, followed along its slope to the boundary. Only one of the cell's two interfaces is doped. An offset is the edge of GaAs less that of Ge. C was also tried as an interstitial, with DFT only where the potential put that near the lowest. Sites that replace different atoms are compared at the chemical potentials that the crystals Ge and GaAs set. It wasn't tried in place of Ga or As, where it may lie lower.", "dopant_density_in_1e14_per_cm2": 1.55, "segregation_energy_eV": {"from the interior of Ge": {"r2SCAN": -0.33, "HSE06": -0.34}}, "band_offset_shift_eV": {"r2SCAN": 0.07, "HSE06": 0.07}, "lowest_site_at_the_interface": {"relaxed_in": "r2SCAN", "place": "the second atomic layer of Ge", "sort": "in place of Ge", "height_over_the_boundary_A": -1.4, "neighbours": "3 Ge at 2.08 to 2.13 Å and 1 Ga at 2.10 Å", "replaces_atom": 73}, "band_offsets_eV": {"r2SCAN": {"clean": {"valence": -0.75, "conduction": -0.16}, "doped": {"valence": -0.68, "conduction": -0.09}}, "HSE06": {"clean": {"valence": -0.8, "conduction": -0.23}, "doped": {"valence": -0.73, "conduction": -0.16}}}, "at_a_lower_density_in_r2SCAN": {"dopant_density_in_1e14_per_cm2": 0.78, "segregation_energy_eV": {"from the interior of Ge": -0.38}, "band_offset_shift_eV": 0.03, "neighbours_at_the_interface": "3 Ge at 2.06 to 2.11 Å and 1 Ga at 2.08 Å"}, "sites": [{"relaxed_in": "r2SCAN", "place": "the interior of Ge", "sort": "in place of Ge", "height_over_the_boundary_A": -15.6, "neighbours": "4 Ge at 2.12 Å", "replaces_atom": 33, "counts_as_the_interface": false, "energy_eV": {"r2SCAN": 0.33, "HSE06": 0.34}}, {"relaxed_in": "r2SCAN", "place": "the seventh atomic layer of Ge", "sort": "in place of Ge", "height_over_the_boundary_A": -8.5, "neighbours": "4 Ge at 2.12 Å", "replaces_atom": 53, "counts_as_the_interface": false, "energy_eV": {"r2SCAN": 0.33}}, {"relaxed_in": "r2SCAN", "place": "the third atomic layer of Ge", "sort": "in place of Ge", "height_over_the_boundary_A": -2.8, "neighbours": "4 Ge at 2.12 Å", "replaces_atom": 69, "counts_as_the_interface": true, "energy_eV": {"r2SCAN": 0.37}, "band_offset_shift_eV": {"r2SCAN": 0.02}}, {"relaxed_in": "r2SCAN", "place": "the second atomic layer of Ge", "sort": "in place of Ge", "height_over_the_boundary_A": -1.4, "neighbours": "3 Ge at 2.08 to 2.13 Å and 1 Ga at 2.10 Å", "replaces_atom": 73, "counts_as_the_interface": true, "energy_eV": {"r2SCAN": 0.0, "HSE06": 0.0}, "band_offset_shift_eV": {"r2SCAN": 0.07, "HSE06": 0.07}}, {"relaxed_in": "r2SCAN", "place": "the first atomic layer of Ge", "sort": "in place of Ge", "height_over_the_boundary_A": 0.0, "neighbours": "2 As at 2.12 Å and 2 Ge at 2.12 Å", "replaces_atom": 79, "counts_as_the_interface": true, "energy_eV": {"r2SCAN": 0.86}, "band_offset_shift_eV": {"r2SCAN": 0.04}}], "change_in_an_electrons_potential_energy": {"about": "In r²SCAN, with the dopant on that lowest site: the median over the other atoms in slices of 4 Å, against the deep atoms of Ge.", "height_over_the_boundary_A": [-25, -22, -18, -14, -10, -6, -2, 2, 6, 10, 14, 18, 22, 26, 28], "eV": [0.01, 0.01, 0.0, 0.0, 0.0, 0.02, 0.04, 0.08, 0.05, 0.05, 0.04, 0.03, 0.03, 0.02, 0.02]}, "structures": {"about": "Cartesian positions in Å, both relaxed in r²SCAN. The doped one has the lowest site at the interface, and began from PET-MAD's relaxed structure. Atoms count from 1.", "cell": [[8.0271, 0.0, 0.0], [0.0, 8.0271, 0.0], [0.0, 0.0, 56.6825]], "boundary_z": 27.61, "clean": ["Ge 1.981 0.001 0.694", "Ge 5.995 4.014 0.694", "Ge 6.045 0.001 0.694", "Ge 2.031 4.014 0.694", "Ge 2.006 2.007 2.114", "Ge 6.020 6.021 2.114", "Ge 2.006 6.021 2.114", "Ge 6.020 2.007 2.114", "Ge 4.013 2.020 3.535", "Ge -0.001 6.034 3.535", "Ge 4.013 6.009 3.535", "Ge -0.001 1.995 3.535", "Ge -0.001 0.001 4.963", "Ge 4.013 4.015 4.963", "Ge 4.013 0.001 4.942", "Ge -0.001 4.015 4.942", "Ge 2.011 0.001 6.373", "Ge 6.024 4.015 6.373", "Ge 6.015 0.001 6.373", "Ge 2.001 4.015 6.373", "Ge 2.006 2.008 7.792", "Ge 6.020 6.022 7.792", "Ge 2.006 6.022 7.792", "Ge 6.020 2.008 7.792", "Ge 4.013 2.010 9.212", "Ge -0.001 6.024 9.212", "Ge 4.013 6.020 9.212", "Ge -0.001 2.007 9.212", "Ge -0.001 0.002 10.633", "Ge 4.013 4.015 10.633", "Ge 4.013 0.002 10.630", "Ge -0.001 4.015 10.630", "Ge 2.006 0.002 12.051", "Ge 6.020 4.015 12.051", "Ge 6.019 0.002 12.051", "Ge 2.005 4.015 12.052", "Ge 2.006 2.009 13.471", "Ge 6.019 6.022 13.471", "Ge 2.006 6.022 13.471", "Ge 6.019 2.009 13.471", "Ge 4.013 2.008 14.891", "Ge -0.001 6.021 14.891", "Ge 4.013 6.023 14.891", "Ge -0.001 2.009 14.891", "Ge -0.001 0.002 16.309", "Ge 4.013 4.015 16.309", "Ge 4.013 0.002 16.312", "Ge -0.001 4.015 16.312", "Ge 2.004 0.002 17.730", "Ge 6.017 4.015 17.730", "Ge 6.021 0.002 17.730", "Ge 2.008 4.015 17.730", "Ge 2.006 2.008 19.150", "Ge 6.019 6.022 19.150", "Ge 2.006 6.022 19.150", "Ge 6.019 2.008 19.150", "Ge 4.013 2.003 20.569", "Ge -0.001 6.017 20.569", "Ge 4.013 6.026 20.569", "Ge -0.001 2.013 20.569", "Ge -0.001 0.001 21.979", "Ge 4.013 4.015 21.979", "Ge 4.012 0.001 22.000", "Ge -0.001 4.015 22.000", "Ge 1.993 0.001 23.407", "Ge 6.007 4.014 23.407", "Ge 6.032 0.001 23.407", "Ge 2.018 4.014 23.407", "Ge 2.006 2.007 24.828", "Ge 6.019 6.021 24.828", "Ge 2.006 6.021 24.828", "Ge 6.019 2.007 24.828", "Ge 4.012 2.032 26.247", "Ge -0.001 6.046 26.247", "Ge 4.012 5.996 26.247", "Ge -0.001 1.982 26.247", "Ga -0.001 0.000 27.627", "Ga 4.013 4.014 27.627", "Ge 4.013 0.000 27.606", "Ge -0.001 4.014 27.606", "As 2.015 0.000 29.082", "As 6.029 4.013 29.082", "As 6.010 0.000 29.082", "As 1.997 4.013 29.082", "Ga 2.006 2.007 30.497", "Ga 6.020 6.020 30.497", "Ga 2.006 6.020 30.497", "Ga 6.019 2.006 30.497", "As 4.013 2.020 31.912", "As -0.001 6.034 31.912", "As 4.013 6.005 31.911", "As -0.001 1.992 31.912", "Ga -0.001 -0.001 33.339", "Ga 4.013 4.013 33.339", "Ga 4.013 -0.001 33.315", "Ga -0.001 4.013 33.315", "As 2.012 -0.001 34.741", "As 6.025 4.013 34.741", "As 6.014 -0.001 34.741", "As 2.001 4.013 34.741", "Ga 2.006 2.006 36.155", "Ga 6.020 6.019 36.155", "Ga 2.006 6.019 36.155", "Ga 6.020 2.006 36.155", "As 4.013 2.007 37.570", "As -0.001 6.021 37.570", "As 4.013 6.017 37.570", "As -0.001 2.004 37.570", "Ga 0.000 -0.001 38.985", "Ga 4.013 4.012 38.985", "Ga 4.013 -0.001 38.982", "Ga 0.000 4.012 38.982", "As 2.007 -0.001 40.398", "As 6.020 4.012 40.398", "As 6.019 -0.001 40.398", "As 2.006 4.012 40.398", "Ga 2.007 2.005 41.812", "Ga 6.020 6.019 41.812", "Ga 2.007 6.019 41.812", "Ga 6.020 2.005 41.812", "As 4.013 2.005 43.226", "As 0.000 6.018 43.226", "As 4.013 6.019 43.226", "As 0.000 2.006 43.226", "Ga 0.000 -0.001 44.639", "Ga 4.013 4.012 44.639", "Ga 4.013 -0.002 44.641", "Ga 0.000 4.012 44.641", "As 2.005 -0.001 46.054", "As 6.019 4.012 46.054", "As 6.022 -0.001 46.054", "As 2.008 4.012 46.054", "Ga 2.007 2.005 47.468", "Ga 6.020 6.019 47.468", "Ga 2.007 6.019 47.468", "Ga 6.020 2.005 47.468", "As 4.013 2.000 48.882", "As 0.000 6.014 48.882", "As 4.013 6.025 48.882", "As 0.000 2.011 48.882", "Ga 0.000 -0.001 50.284", "Ga 4.013 4.013 50.284", "Ga 4.013 -0.001 50.309", "Ga 0.000 4.013 50.309", "As 1.992 -0.001 51.712", "As 6.006 4.013 51.712", "As 6.034 -0.001 51.712", "As 2.021 4.013 51.712", "Ga 2.006 2.006 53.127", "Ga 6.020 6.020 53.127", "Ga 2.006 6.020 53.127", "Ga 6.020 2.006 53.127", "As 4.013 1.998 54.542", "As 0.000 6.011 54.542", "As 4.013 6.029 54.542", "As 0.000 2.016 54.542", "Ga 0.000 0.000 55.997", "Ga 4.013 4.014 55.997", "Ge 4.013 0.000 56.018", "Ge 0.000 4.014 56.018"], "doped": ["Ge 1.980 -0.001 0.712", "Ge 5.994 4.012 0.712", "Ge 6.045 -0.001 0.712", "Ge 2.032 4.012 0.712", "Ge 2.006 2.005 2.138", "Ge 6.019 6.019 2.137", "Ge 2.006 6.019 2.137", "Ge 6.019 2.005 2.138", "Ge 4.013 2.018 3.565", "Ge -0.001 6.031 3.563", "Ge 4.013 6.007 3.564", "Ge -0.001 1.993 3.564", "Ge 0.000 -0.002 4.998", "Ge 4.013 4.013 4.999", "Ge 4.013 -0.002 4.979", "Ge 0.000 4.012 4.977", "Ge 2.010 -0.002 6.414", "Ge 6.025 4.013 6.414", "Ge 6.016 -0.002 6.414", "Ge 2.001 4.013 6.414", "Ge 2.006 2.005 7.839", "Ge 6.021 6.019 7.841", "Ge 2.005 6.019 7.841", "Ge 6.021 2.006 7.839", "Ge 4.013 2.007 9.262", "Ge 0.000 6.021 9.270", "Ge 4.013 6.017 9.264", "Ge 0.000 2.004 9.265", "Ge 0.000 0.001 10.696", "Ge 4.014 4.011 10.690", "Ge 4.014 0.000 10.687", "Ge 0.000 4.009 10.693", "Ge 2.011 0.000 12.117", "Ge 6.018 4.009 12.117", "Ge 6.017 0.000 12.117", "Ge 2.010 4.009 12.117", "Ge 2.013 2.005 13.548", "Ge 6.018 6.018 13.537", "Ge 2.009 6.018 13.537", "Ge 6.014 2.004 13.548", "Ge 4.014 2.003 14.990", "Ge 0.000 6.017 14.955", "Ge 4.014 6.019 14.966", "Ge 0.000 2.004 14.962", "Ge 0.000 -0.006 16.379", "Ge 4.013 4.024 16.406", "Ge 4.013 -0.016 16.410", "Ge 0.000 4.014 16.381", "Ge 1.989 -0.014 17.820", "Ge 6.033 4.021 17.818", "Ge 6.037 -0.014 17.820", "Ge 1.993 4.021 17.819", "Ge 2.000 2.004 19.222", "Ge 6.053 6.016 19.268", "Ge 1.971 6.016 19.269", "Ge 6.024 2.004 19.222", "Ge 4.012 1.997 20.627", "Ge -0.002 6.010 20.777", "Ge 4.012 6.020 20.629", "Ge -0.002 2.009 20.648", "Ge -0.003 0.070 22.143", "Ge 4.011 4.008 22.027", "Ge 4.011 -0.006 22.047", "Ge -0.003 3.933 22.173", "Ge 2.049 0.041 23.517", "Ge 5.942 3.959 23.525", "Ge 5.971 0.041 23.518", "Ge 2.079 3.959 23.524", "Ge 2.261 1.995 25.044", "Ge 6.012 6.016 24.847", "Ge 2.010 6.016 24.846", "Ge 5.759 1.994 25.046", "C 4.010 1.965 26.257", "Ge -0.002 6.040 26.256", "Ge 4.011 5.989 26.240", "Ge -0.003 1.980 26.255", "Ga -0.003 0.008 27.616", "Ga 4.010 3.739 27.378", "Ge 4.010 0.220 27.391", "Ge -0.003 3.997 27.593", "As 2.062 0.061 28.973", "As 5.969 3.972 28.963", "As 5.958 0.062 28.971", "As 2.052 3.971 28.965", "Ga 2.006 2.019 30.440", "Ga 5.951 6.027 30.338", "Ga 2.070 6.027 30.340", "Ga 6.016 2.020 30.439", "As 4.012 2.026 31.854", "As -0.003 6.040 31.717", "As 4.012 6.012 31.835", "As -0.003 2.001 31.839", "Ga -0.002 -0.024 33.219", "Ga 4.012 4.021 33.269", "Ga 4.012 0.003 33.244", "Ga -0.002 4.048 33.199", "As 1.998 -0.008 34.653", "As 6.035 4.029 34.654", "As 6.025 -0.008 34.653", "As 1.988 4.030 34.655", "Ga 1.994 2.010 36.064", "Ga 6.022 6.025 36.085", "Ga 2.002 6.025 36.085", "Ga 6.031 2.010 36.063", "As 4.012 2.011 37.477", "As -0.001 6.025 37.507", "As 4.013 6.022 37.499", "As -0.001 2.008 37.499", "Ga -0.001 0.004 38.922", "Ga 4.013 4.010 38.912", "Ga 4.013 0.007 38.910", "Ga -0.001 4.014 38.920", "As 2.009 0.004 40.337", "As 6.017 4.012 40.337", "As 6.016 0.004 40.337", "As 2.008 4.012 40.337", "Ga 2.007 2.008 41.759", "Ga 6.017 6.021 41.755", "Ga 2.008 6.021 41.755", "Ga 6.018 2.008 41.759", "As 4.013 2.007 43.181", "As -0.001 6.020 43.174", "As 4.013 6.021 43.178", "As -0.001 2.008 43.178", "Ga -0.001 -0.001 44.596", "Ga 4.012 4.014 44.598", "Ga 4.012 0.000 44.601", "Ga -0.001 4.015 44.598", "As 2.004 -0.001 46.019", "As 6.018 4.014 46.019", "As 6.021 -0.001 46.019", "As 2.007 4.014 46.019", "Ga 2.005 2.006 47.439", "Ga 6.019 6.020 47.440", "Ga 2.005 6.020 47.440", "Ga 6.020 2.006 47.439", "As 4.012 2.001 48.860", "As -0.001 6.014 48.861", "As 4.012 6.025 48.861", "As -0.001 2.011 48.861", "Ga -0.001 -0.001 50.269", "Ga 4.012 4.012 50.269", "Ga 4.012 -0.001 50.293", "Ga -0.001 4.012 50.293", "As 1.992 -0.001 51.703", "As 6.005 4.012 51.703", "As 6.033 -0.001 51.703", "As 2.020 4.012 51.703", "Ga 2.006 2.005 53.124", "Ga 6.019 6.019 53.124", "Ga 2.006 6.019 53.124", "Ga 6.019 2.005 53.124", "As 4.012 1.996 54.546", "As -0.001 6.010 54.546", "As 4.012 6.028 54.546", "As -0.001 2.014 54.546", "Ga -0.001 -0.001 56.008", "Ga 4.013 4.012 56.008", "Ge 4.013 -0.001 56.029", "Ge -0.001 4.012 56.029"]}, "run_times": ["r²SCAN relaxation in our DFT code, 6 runs (160 atoms): 316 to 483 s each on 16 vCPUs (AMD EPYC).", "search of the dopant's sites with the learned potential PET-MAD (160 atoms): 204 s on 16 vCPUs (Intel Xeon).", "r²SCAN single point in our DFT code, 10 runs (160 to 320 atoms): 277 to 692 s each on 32 vCPUs (AMD EPYC).", "HSE06 single point in our DFT code, 6 runs (160 atoms): 139 to 222 s each on 32 vCPUs (AMD EPYC).", "r²SCAN single point in our DFT code, 6 runs (160 atoms): 101 to 191 s each on 16 vCPUs (AMD EPYC).", "r²SCAN relaxation in our DFT code, 3 runs (320 atoms): 435 to 757 s each on 32 vCPUs (AMD EPYC).", "r²SCAN band edges of a bulk crystal in our DFT code, 4 runs (2 atoms): 4 to 8 s each on 16 vCPUs (AMD EPYC).", "HSE06 band edges of a bulk crystal in our DFT code, 2 runs (2 atoms): 6 to 7 s each on 16 vCPUs (AMD EPYC)."]}